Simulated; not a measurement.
{"formula": "K5AgBi2", "space_group": "R-3m", "property": "refractive index and optical absorption", "method": {"name": "r²SCAN+rVV10 by independent particles, moved to HSE06's gap, without excitons, local fields, phonons or spin–orbit coupling", "program": "dft", "known_error": "In our test on PbTe, whose gap spin–orbit coupling nearly closes, this method falsely made it a solar cell of 28% efficiency."}, "notes": ["If p, d or f levels of Bi form a band edge, spin–orbit coupling mixes them, which can brighten a weak or forbidden transition, though not one that parity forbids, and can shrink the spread between polarisations.", "The onsets share the error of HSE06's gap. In our tests on 56 compounds of Tl, Pb or Bi, HSE06 without spin–orbit coupling missed the measured gap by 0.5 eV on average, and was usually too wide.", "The remaining notes are on the crystal's structure and ground state.", "The ground state's two gaps alone don't show whether spin–orbit coupling has inverted the bands.", "With spin–orbit coupling a gap in r²SCAN+rVV10 is usually too narrow, unless the bands are inverted, so it needn't be nearer the real one than the gap without."], "caution": "Some of these results are doubtful; see the notes after them.", "values": {"refractive_index_at_long_wavelengths": 2.75, "electronic_permittivity": 7.67, "refractive_index_at_589_nm": 3.5, "refractive_index_at_589_nm_by_polarisation": {"across c": 2.82, "along c": 4.86}, "birefringence_at_long_wavelengths": 0.602, "birefringence_at_589_nm": 2.038, "abbe_number": null, "onset_of_direct_absorption_at_1_per_μm_eV": 1.24, "onset_above_band_gap_eV": 0.46, "onset_of_direct_absorption_at_10_per_μm_eV": 1.93, "direct_absorption_at_589_nm_per_μm": 22, "efficiency_of_an_ideal_solar_cell_0.5_μm_thick_by_direct_absorption_percent": 18.1}, "structure": {"cell": {"a": 6.005, "c": 29.308}, "sites": [["K", "3a", 0, 0, 0], ["K", "6c", 0, 0, 0.1314], ["K", "6c", 0, 0, 0.2826], ["Ag", "3b", 0, 0, 0.5], ["Bi", "6c", 0, 0, 0.4067]], "relaxed_in": "r²SCAN+rVV10", "starting_structure": "a calculated one from the Alexandria database"}, "ground_state": {"method": "r²SCAN+rVV10", "program": "dft", "energy_above_hull_meV_per_atom": 1, "magnetic_order": "none"}, "notes_on_the_results": {"notes": ["Spin–orbit coupling takes much of HSE06's gap, so this spectrum, which lacks it, may be far from the real one.", "Every transition is moved up by 0.08 eV, which makes the least direct gap 0.98 eV, as in HSE06. The band gap in HSE06 is 0.78 eV, and without phonons nothing is absorbed between the two.", "The transition across r²SCAN+rVV10's least direct gap, at Γ, is forbidden or nearly so: its Kane energy 2|p|²/m is under 0.01 eV. The first transition at that point whose mean Kane energy is 1 eV or more lies 0.26 eV higher.", "Some polarisation reaches 1 per μm at 1.23 eV, and at 1.33 eV all of them do, a spread of 0.10 eV. By axis, it is first reached at 1.23 eV across c and 1.33 eV along c.", "Up to 8 eV, the mean ε₂, smoothed by 0.1 eV, has peaks of 13 at 2.9 eV and 1.6 at 6.9 eV.", "Light of 589 nm lies above the direct gap, so the index there is the real part of a complex one, which we haven't tested and which can change fast with the wavelength. The mean index doesn't rise from 656 nm to 486, where it is 3.49 and 3.21, so it has no Abbe number.", "The mean indices, the absorption, its onsets and the efficiency are from n and k averaged over the three principal polarisations, whose permittivities are the eigenvalues of the complex tensor. The electronic permittivity is the mean of those eigenvalues in the static limit, and so needn't be the mean index squared. At 589 nm the three polarisations have indices of 2.82, 2.82 and 4.86, and coefficients 4πk/λ of 9.7, 9.7 and 46 per μm. Where the polarisations differ much, a real film or powder can be far from their mean, depending on its grains' size and orientation.", "Sunlight (AM1.5G) offers 55.7 mA/cm² above the band gap of 0.78 eV, of which a film 500 nm thick on a mirror, with no reflection at its front, absorbs 40.0 by direct transitions. With only the radiative loss of a perfect absorber with that gap, a film's efficiency would be 18.1%.", "Spin–orbit coupling, which is left out, narrows the least direct gap by 0.45 eV, and may move the onsets by as much. A solar cell's efficiency could be far from this one.", "Spin–orbit coupling may invert these bands, which would make this spectrum's edge false.", "The remaining notes are on the crystal's structure and ground state.", "At its size, the gap in r²SCAN+rVV10 is typically 20 to 40% too narrow, by our tests, and can be under half the real one."]}, "run_times": {"this_property": ["HSE06 single point with band energies (8 atoms, 49 k-points, bands at 3 k-points): 21 s on 16 vCPUs (AMD EPYC).", "r²SCAN+rVV10 single point with independent-particle optics (8 atoms, 108 k-points, 99 bands, k·p interpolation between the k-points): 36 s on 4 vCPUs (AMD EPYC).", "r²SCAN+rVV10 single point with independent-particle optics (8 atoms, 108 k-points, 1 k-point for the optics, 15 empty bands): 18 s on 4 vCPUs (AMD EPYC).", "Together these used 9.2 vCPU-minutes."]}}